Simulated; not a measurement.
{"formula": "RbSr4(BO3)3", "space_group": "Ama2", "property": "electric field gradients and quadrupole couplings", "method": {"name": "r²SCAN", "program": "dft", "known_error": "In our tests on 74 crystals, 83 quadrupole couplings of various elements lay typically 10% from the measured ones, and within 25% four times in five, though small ones can be far off."}, "notes": ["The gradients are for atoms at rest. Vzz is the tensor's principal value of largest size. A coupling is the size of eQVzz/h, for the isotope's tabulated quadrupole moment Q (Stone, IAEA, INDC(NDS)-0833, 2021). A site's number counts its element's sites in the structure's order.", "The remaining notes are on the crystal's structure and ground state.", "The gap in r²SCAN is typically 20 to 30% too narrow, by our tests."], "caution": "Some of these results are doubtful; see the notes after them.", "structure": {"cell": {"a": 11.034, "b": 12.09, "c": 6.912}, "sites": [["Rb", "4b", 0.25, 0.0832, -0.0013], ["Sr", "4a", 0, 0, 0.4664], ["Sr", "4b", 0.25, 0.353, 0.2449], ["Sr", "8c", 0.0297, 0.2855, 0.6132], ["B", "4a", 0, 0, 0.8976], ["B", "4b", 0.25, 0.1248, 0.4373], ["B", "4b", 0.25, 0.3297, 0.8254], ["O", "4a", 0, 0, 0.0962], ["O", "4b", 0.25, 0.0421, 0.5715], ["O", "4b", 0.25, 0.3505, 0.6303], ["O", "8c", 0.0254, 0.4031, 0.2977], ["O", "8c", 0.1416, 0.1677, 0.3619], ["O", "8c", 0.1416, 0.3143, 0.9259]], "relaxed_in": "r²SCAN", "starting_structure": "a calculated one from the Materials Cloud three-dimensional crystals database, as copied in the data set Massive Atomic Diversity"}, "values": {"sites": {"Rb": {"Vzz_1e21_V_per_m2": -4.63, "asymmetry": 0.61, "isotope": "87Rb", "quadrupole_coupling_size_MHz": 14.9, "highest_NQR_line_MHz": 7.92}, "Sr1": {"Vzz_1e21_V_per_m2": 4.75, "asymmetry": 0.89, "isotope": "87Sr", "quadrupole_coupling_size_MHz": 35.0, "highest_NQR_line_MHz": 5.44}, "Sr2": {"Vzz_1e21_V_per_m2": 8.26, "asymmetry": 0.17, "isotope": "87Sr", "quadrupole_coupling_size_MHz": 60.9, "highest_NQR_line_MHz": 10.1}, "Sr3": {"Vzz_1e21_V_per_m2": 4.32, "asymmetry": 0.53, "isotope": "87Sr", "quadrupole_coupling_size_MHz": 31.9, "highest_NQR_line_MHz": 5.19}, "B1": {"Vzz_1e21_V_per_m2": 2.59, "asymmetry": 0.08, "Vzz_axis": "at 90° to its shortest bond (to O)", "isotope": "11B", "quadrupole_coupling_size_MHz": 2.55, "highest_NQR_line_MHz": 1.27}, "B2": {"Vzz_1e21_V_per_m2": 2.57, "asymmetry": 0.23, "Vzz_axis": "at 89° to its shortest bond (to O)", "isotope": "11B", "quadrupole_coupling_size_MHz": 2.52, "highest_NQR_line_MHz": 1.27}, "B3": {"Vzz_1e21_V_per_m2": 2.59, "asymmetry": 0.14, "Vzz_axis": "at 88° to its shortest bond (to O)", "isotope": "11B", "quadrupole_coupling_size_MHz": 2.54, "highest_NQR_line_MHz": 1.27}, "O1": {"Vzz_1e21_V_per_m2": -5.49, "asymmetry": 0.72, "isotope": "17O", "quadrupole_coupling_size_MHz": 3.4, "highest_NQR_line_MHz": 0.942}, "O2": {"Vzz_1e21_V_per_m2": -5.56, "asymmetry": 0.59, "isotope": "17O", "quadrupole_coupling_size_MHz": 3.44, "highest_NQR_line_MHz": 0.973}, "O3": {"Vzz_1e21_V_per_m2": -5.94, "asymmetry": 0.75, "isotope": "17O", "quadrupole_coupling_size_MHz": 3.67, "highest_NQR_line_MHz": 1.01}, "O4": {"Vzz_1e21_V_per_m2": -5.86, "asymmetry": 0.7, "isotope": "17O", "quadrupole_coupling_size_MHz": 3.63, "highest_NQR_line_MHz": 1.01}, "O5": {"Vzz_1e21_V_per_m2": 5.3, "asymmetry": 0.85, "isotope": "17O", "quadrupole_coupling_size_MHz": 3.28, "highest_NQR_line_MHz": 0.89}, "O6": {"Vzz_1e21_V_per_m2": -5.45, "asymmetry": 0.88, "isotope": "17O", "quadrupole_coupling_size_MHz": 3.37, "highest_NQR_line_MHz": 0.911}}}, "ground_state": {"method": "r²SCAN", "program": "dft", "energy_above_hull_meV_per_atom": 0, "magnetic_order": "none"}, "notes_on_the_results": {"notes": ["By Löwdin's projections, B1's p orbital along the axis of Vzz holds 0.59 electrons, and the two across it 0.66 each on average; B2's p orbital along the axis of Vzz holds 0.57 electrons, and the two across it 0.65 each on average; B3's p orbital along the axis of Vzz holds 0.56 electrons, and the two across it 0.65 each on average. These counts move charge from anions to cations, so they compare only between sites with like neighbours, and to about 0.03 electron. In our tests an imbalance of under 0.2 electron followed the gradient poorly.", "Where the asymmetry is near 1, Vzz's sign and axis say little."]}, "run_times": {"this_property": ["r²SCAN single point with electric field gradients (34 atoms, 108 k-points): 19 s on 16 vCPUs (AMD EPYC).", "r²SCAN single point (34 atoms, 108 k-points): 26 s on 16 vCPUs (AMD EPYC).", "Together these used 12 vCPU-minutes."]}}